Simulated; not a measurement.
{"material": "amorphous SiO₂/largely crystalline HfO₂ with an oxide layer of 75% P and 25% Ga", "family": "dipole layers between amorphous silica and largely crystalline hafnia", "design": {"dopant": "P", "codopant": "Ga", "share": 25}, "added_cations_1e14_per_cm2": {"Ga": 1.81, "P": 5.44}, "method": "Learned potentials made this structure. NEP89 quenched the two films, and PET-MAD relaxed them, and then, with every mass set to 25 u, melted the middle of the stack at 5000 K, held it at 3200 K for 4.5 ps, cooled it to 1400 K in 9 ps and then to 100 K, and relaxed it. r²SCAN at 500 eV (PAW, Γ point, dipole correction) then relaxed it for up to 12 steps, towards 0.12 eV/Å. Atoms tagged 0 stayed where the potentials put them, and those tagged 2 moved as one body. The undoped stacks' and crystalline oxides' values were calculated beforehand in the DFT code, with the same PAW files. A threshold shift is the vacuum step of a blank, which is the same stack with a layer of HfO₂, less this stack's. In trials with P alone, no chain of bonds joined the silica to the hafnia in 3 of 16 cells. The shift of such a cell is that of two separate faces with the oxide between them, and not of a bonded gate stack.", "check_against_measurements": "This method missed its check: for six elements, differences between mean shifts were 0.32 V off, where 0.25 was allowed and predicting no change gives 0.44. That supports a large change's direction, and not its size. The other quantities are unchecked. No measured shift was compared for Ga. No measured shift was compared for P.", "limits": "There is no silicon channel, gate metal or fixed charge, and the layer was put at the interface by hand. The potentials have no explicit long-range electrostatics. PET-MAD's energies favour large dipoles more than r²SCAN's do, so it probably exaggerates differences between layers. The slab's free faces can set its gap. The melt's height is fixed by an assumed volume for each oxide, which the added thickness mostly repeats.", "note": "This is one small glass. Its step scatters from glass to glass by 0.6 to 1.2 V, depending on the layer, so only the mean of many is a prediction. A state's shares are as the DFT code divides it among the atoms, and another division would give other shares.", "zero_of_the_shifts": "The blank only adds HfO₂ to HfO₂, which should shift nothing, yet its vacuum step lies 0.26 ± 0.05 V from that of the stack with no layer, for an unknown cause. So the zero of these shifts is unsure by about that much, and those from the blank were mostly more negative than the measured ones.", "threshold_shift_of_all_cells_V": {"mean": -0.287, "standard_error": 0.1, "cells": 124, "mean_from_the_stack_with_no_layer": -0.021}, "r2SCAN": {"vacuum_step_hafnia_less_silica_eV": 0.921, "slab_gap_eV": 3.21, "highest_filled_state_shares": {"O": 0.95, "Si": 0.0, "Hf": 0.05, "P": 0.0, "Ga": 0.0}, "lowest_empty_state_shares": {"O": 0.68, "Si": 0.32, "Hf": 0.0, "P": 0.0, "Ga": 0.0}, "threshold_shift_V": -2.441, "largest_force_left_eV_per_angstrom": 0.038, "dopants": {"Ga": {"effective_coordination_number": 5.06, "oxygen_bond_angstrom": 1.981, "share_of_its_oxygens_on_Si": 0.0, "share_of_its_oxygens_on_Hf": 0.75}, "P": {"effective_coordination_number": 3.86, "oxygen_bond_angstrom": 1.537, "share_of_its_oxygens_on_Si": 0.1, "share_of_its_oxygens_on_Hf": 0.62}}, "Si_O_Si_bridges": 47, "oxygens_on_one_Si": 2, "O_O_bonds": 0}, "structure_from_the_learned_potentials": {"cell_angstrom": [10.5, 10.5, 30.0], "elements": "O Si O Si O O O Si O O Si Si O O Si Si O Si O Si O O O O O O Si O O Si Si O Si O O O O O O O O O Si O Si Si Si Si O O O O O O O O Si Si O O O O Si Si O O Si O O O O Si O O Hf O Hf O O O O O O O Hf Hf O Hf O O O O O O O O O O O Hf O Hf O O O Hf Hf O Hf O Hf O O O O Hf O O O O O Hf Hf Hf O Hf O Hf O O O O O Hf Hf O Hf Hf Hf O Hf O Hf O P O O O Ga Ga P O O O O O O O P O O O P O O O P O P O", "tags": "10011010111001110001011000111001110010000001100101111000100010110011111012112111111111122212211122222221211122212221212122211111222121122221112211111111111111111111111111", "positions_angstrom": [[5.889, 1.252, 12.412], [8.084, 5.656, 6.602], [2.458, 1.23, 7.798], [0.687, 1.78, 12.025], [4.069, 6.135, 9.934], [4.621, 7.228, 5.507], [2.512, 3.126, 9.838], [8.967, 0.831, 7.186], [3.934, 7.36, 12.281], [5.618, 8.206, 10.498], [3.0, 3.471, 11.346], [7.81, 8.662, 6.804], [7.625, 8.585, 8.437], [8.236, 6.682, 10.532], [3.123, 6.424, 11.229], [6.534, 9.121, 9.523], [8.011, 5.58, 8.231], [2.859, 3.557, 5.769], [8.404, 7.239, 6.275], [8.02, 6.613, 12.132], [5.014, 1.647, 7.245], [8.653, 8.021, 12.614], [9.936, 2.82, 12.106], [6.356, 9.006, 6.172], [0.539, 3.223, 7.967], [4.599, 8.04, 7.971], [5.959, 2.465, 11.333], [9.314, 4.402, 10.196], [6.452, 6.682, 12.5], [5.016, 5.669, 5.921], [3.93, 6.607, 8.397], [7.486, 9.788, 10.642], [1.239, 7.393, 9.218], [2.684, 4.987, 11.812], [9.648, 1.973, 6.238], [4.716, 5.544, 7.499], [0.811, 0.977, 10.602], [10.43, 6.488, 8.955], [6.643, 5.344, 5.837], [5.637, 10.237, 8.76], [2.336, 6.854, 8.155], [2.965, 3.714, 7.381], [6.07, 1.26, 8.392], [7.323, 3.288, 11.644], [5.446, 7.905, 12.093], [10.417, 3.417, 6.448], [4.815, 8.59, 6.441], [8.609, 9.412, 11.746], [9.85, 0.458, 8.481], [9.96, 9.475, 10.928], [8.214, 0.043, 12.828], [2.101, 2.503, 12.291], [1.782, 7.181, 10.736], [3.967, 4.629, 5.174], [7.546, 1.38, 7.745], [0.984, 8.976, 9.046], [6.639, 0.098, 13.244], [3.644, 0.997, 6.656], [3.87, 9.921, 6.226], [9.304, 4.615, 6.217], [4.588, 3.278, 11.555], [1.226, 3.705, 5.466], [9.041, 5.81, 9.431], [8.82, 3.878, 11.636], [8.76, 9.914, 6.399], [3.258, 1.998, 5.41], [0.17, 10.244, 9.687], [5.822, 9.211, 13.008], [6.006, 2.096, 9.765], [8.7, 5.199, 12.687], [9.306, 0.173, 15.187], [2.073, 2.758, 8.333], [9.856, 10.108, 19.825], [3.202, 9.128, 23.004], [8.033, 2.731, 18.758], [6.937, 7.073, 19.248], [1.45, 8.014, 23.289], [1.465, 0.076, 20.978], [4.842, 0.135, 21.098], [6.864, 9.869, 19.843], [8.865, 5.026, 20.887], [5.434, 4.04, 17.143], [4.833, 2.632, 21.114], [3.862, 5.518, 18.703], [3.16, 1.326, 20.678], [4.932, 3.805, 19.312], [3.178, 10.277, 19.279], [10.201, 0.1, 24.392], [8.45, 4.198, 24.818], [4.948, 4.198, 24.826], [1.498, 7.774, 21.213], [8.452, 1.392, 24.767], [1.453, 9.452, 24.816], [5.046, 5.207, 20.879], [2.069, 3.995, 16.198], [8.439, 3.911, 17.163], [10.2, 9.128, 23.003], [8.449, 9.45, 24.818], [4.95, 6.641, 24.769], [3.202, 5.348, 24.394], [10.198, 1.351, 22.808], [3.202, 0.097, 24.395], [1.447, 6.642, 24.761], [6.939, 4.32, 19.417], [1.446, 1.394, 24.765], [10.384, 1.38, 20.69], [10.467, 6.212, 20.751], [8.399, 7.654, 21.209], [6.701, 0.098, 24.395], [3.203, 3.878, 23.003], [8.449, 2.762, 23.292], [8.347, 2.014, 20.78], [6.696, 3.879, 23.005], [3.202, 1.351, 22.812], [4.951, 9.449, 24.822], [1.544, 2.626, 17.681], [6.695, 6.602, 22.812], [1.236, 10.065, 15.228], [6.698, 9.13, 23.002], [1.461, 2.536, 21.209], [10.2, 6.6, 22.808], [8.449, 8.013, 23.292], [6.699, 5.347, 24.396], [1.358, 9.081, 19.63], [6.804, 6.234, 16.908], [8.53, 8.73, 19.526], [2.524, 0.905, 16.871], [3.301, 6.334, 20.583], [1.453, 4.2, 24.818], [3.202, 6.601, 22.811], [4.954, 1.392, 24.771], [6.225, 1.953, 19.053], [8.452, 6.639, 24.762], [8.56, 4.329, 15.389], [7.058, 5.816, 20.861], [10.202, 3.876, 23.003], [4.95, 8.011, 23.293], [1.452, 2.762, 23.291], [10.201, 5.348, 24.391], [4.781, 7.852, 21.127], [4.826, 9.199, 19.703], [3.015, 7.814, 19.091], [4.95, 2.761, 23.295], [6.699, 1.353, 22.811], [1.085, 5.127, 16.602], [7.926, 1.26, 17.014], [3.086, 2.656, 18.984], [6.571, 4.839, 15.044], [6.438, 1.106, 20.788], [3.407, 6.961, 17.398], [2.088, 9.957, 16.666], [1.641, 5.251, 20.636], [10.378, 5.201, 15.587], [0.989, 9.59, 17.651], [0.436, 1.978, 15.689], [7.874, 8.418, 17.496], [0.603, 4.567, 17.953], [4.5, 6.13, 15.974], [0.273, 0.731, 14.898], [0.413, 0.828, 13.349], [5.327, 8.155, 17.75], [1.735, 6.499, 16.664], [8.052, 1.12, 15.546], [10.279, 7.566, 19.266], [3.122, 8.892, 16.461], [6.813, 0.428, 14.87], [6.703, 7.509, 17.781], [10.33, 2.171, 18.783], [5.675, 5.217, 16.247], [8.298, 2.426, 14.755]]}, "structure_after_r2SCAN": {"cell_angstrom": [10.5, 10.5, 30.0], "elements": "O Si O Si O O O Si O O Si Si O O Si Si O Si O Si O O O O O O Si O O Si Si O Si O O O O O O O O O Si O Si Si Si Si O O O O O O O O Si Si O O O O Si Si O O Si O O O O Si O O Hf O Hf O O O O O O O Hf Hf O Hf O O O O O O O O O O O Hf O Hf O O O Hf Hf O Hf O Hf O O O O Hf O O O O O Hf Hf Hf O Hf O Hf O O O O O Hf Hf O Hf Hf Hf O Hf O Hf O P O O O Ga Ga P O O O O O O O P O O O P O O O P O P O", "tags": "10011010111001110001011000111001110010000001100101111000100010110011111012112111111111122212211122222221211122212221212122211111222121122221112211111111111111111111111111", "positions_angstrom": [[5.887, 1.221, 12.384], [8.084, 5.656, 6.602], [2.458, 1.23, 7.798], [0.695, 1.754, 11.962], [4.069, 6.131, 9.928], [4.621, 7.228, 5.507], [2.524, 3.129, 9.826], [8.967, 0.831, 7.186], [3.94, 7.342, 12.271], [5.612, 8.205, 10.486], [3.005, 3.453, 11.352], [7.81, 8.662, 6.804], [7.625, 8.585, 8.437], [8.248, 6.685, 10.514], [3.122, 6.407, 11.234], [6.535, 9.121, 9.53], [8.011, 5.58, 8.231], [2.859, 3.557, 5.769], [8.404, 7.239, 6.275], [8.031, 6.598, 12.116], [5.014, 1.647, 7.245], [8.662, 8.006, 12.597], [9.956, 2.804, 12.028], [6.356, 9.006, 6.172], [0.539, 3.223, 7.967], [4.599, 8.04, 7.971], [5.96, 2.45, 11.334], [9.309, 4.38, 10.146], [6.46, 6.66, 12.449], [5.016, 5.669, 5.921], [3.93, 6.607, 8.397], [7.504, 9.78, 10.625], [1.239, 7.393, 9.224], [2.674, 4.969, 11.796], [9.648, 1.973, 6.238], [4.716, 5.544, 7.499], [0.849, 0.983, 10.522], [10.43, 6.488, 8.955], [6.643, 5.344, 5.837], [5.637, 10.237, 8.76], [2.336, 6.854, 8.155], [2.965, 3.714, 7.381], [6.07, 1.26, 8.392], [7.332, 3.268, 11.603], [5.449, 7.885, 12.088], [10.417, 3.417, 6.448], [4.815, 8.59, 6.441], [8.617, 9.401, 11.743], [9.85, 0.458, 8.481], [9.968, 9.485, 10.922], [8.199, 0.036, 12.795], [2.105, 2.464, 12.264], [1.788, 7.172, 10.73], [3.967, 4.629, 5.174], [7.546, 1.38, 7.745], [0.984, 8.976, 9.046], [6.634, 0.08, 13.244], [3.644, 0.997, 6.656], [3.87, 9.921, 6.226], [9.304, 4.615, 6.217], [4.591, 3.268, 11.548], [1.226, 3.705, 5.466], [9.046, 5.805, 9.429], [8.827, 3.854, 11.592], [8.76, 9.914, 6.399], [3.258, 1.998, 5.41], [0.173, 10.241, 9.681], [5.829, 9.187, 12.994], [5.991, 2.097, 9.754], [8.73, 5.18, 12.621], [9.355, 0.07, 15.082], [2.073, 2.758, 8.333], [9.998, 10.057, 19.548], [3.336, 9.091, 22.707], [8.164, 2.763, 18.584], [7.07, 7.053, 18.925], [1.584, 7.977, 22.992], [1.613, 0.032, 20.693], [4.99, 0.096, 20.783], [7.023, 9.834, 19.549], [8.975, 4.973, 20.54], [5.586, 3.994, 16.851], [4.939, 2.608, 20.823], [3.971, 5.465, 18.394], [3.299, 1.284, 20.387], [5.046, 3.774, 19.033], [3.316, 10.22, 18.984], [10.334, 0.064, 24.095], [8.583, 4.162, 24.521], [5.082, 4.161, 24.528], [1.638, 7.724, 20.911], [8.586, 1.356, 24.47], [1.586, 9.416, 24.519], [5.16, 5.186, 20.584], [2.245, 3.882, 15.833], [8.607, 3.906, 16.948], [10.333, 9.092, 22.706], [8.583, 9.414, 24.521], [5.084, 6.604, 24.471], [3.335, 5.311, 24.097], [10.331, 1.314, 22.51], [3.336, 0.061, 24.098], [1.581, 6.606, 24.464], [7.03, 4.339, 19.108], [1.58, 1.357, 24.467], [10.541, 1.332, 20.414], [10.582, 6.165, 20.462], [8.53, 7.604, 20.894], [6.834, 0.062, 24.097], [3.336, 3.842, 22.706], [8.582, 2.726, 22.995], [8.506, 1.996, 20.531], [6.83, 3.843, 22.708], [3.336, 1.315, 22.515], [5.084, 9.413, 24.524], [1.696, 2.566, 17.393], [6.829, 6.565, 22.515], [1.299, 9.96, 14.971], [6.832, 9.093, 22.705], [1.609, 2.494, 20.91], [10.334, 6.564, 22.511], [8.583, 7.977, 22.995], [6.832, 5.311, 24.099], [1.493, 9.033, 19.357], [6.94, 6.213, 16.584], [8.686, 8.681, 19.209], [2.648, 0.806, 16.564], [3.412, 6.302, 20.296], [1.587, 4.164, 24.521], [3.335, 6.565, 22.513], [5.087, 1.356, 24.473], [6.373, 1.945, 18.812], [8.585, 6.603, 24.465], [8.689, 4.27, 15.179], [7.17, 5.806, 20.566], [10.335, 3.84, 22.706], [5.084, 7.975, 22.996], [1.586, 2.726, 22.994], [10.335, 5.312, 24.094], [4.916, 7.82, 20.807], [4.976, 9.16, 19.391], [3.13, 7.754, 18.766], [5.083, 2.725, 22.998], [6.832, 1.317, 22.513], [1.261, 5.015, 16.218], [8.086, 1.24, 16.916], [3.238, 2.588, 18.671], [6.707, 4.777, 14.75], [6.586, 1.043, 20.511], [3.511, 6.871, 17.099], [2.214, 9.859, 16.389], [1.756, 5.214, 20.318], [10.55, 5.064, 15.2], [1.117, 9.49, 17.369], [0.506, 1.886, 15.466], [8.017, 8.391, 17.166], [0.767, 4.495, 17.577], [4.634, 6.071, 15.661], [0.31, 0.615, 14.733], [0.364, 0.714, 13.172], [5.472, 8.138, 17.423], [1.893, 6.394, 16.262], [8.141, 1.073, 15.454], [10.41, 7.511, 18.965], [3.235, 8.801, 16.131], [6.847, 0.397, 14.853], [6.841, 7.49, 17.462], [10.536, 2.127, 18.515], [5.811, 5.171, 15.952], [8.376, 2.342, 14.612]]}, "run_times": ["melt and quench of 2 cells with the learned potential PET-MAD, 64 runs (170 atoms): 2,056 to 5,456 s each on 4 vCPUs (AMD EPYC, Intel Xeon).", "r²SCAN relaxation, 127 runs (170 atoms): 117 to 1,226 s each on 16 vCPUs (AMD EPYC, Intel Xeon).", "HSE06 single point, 4 runs (170 atoms): 515 to 1,251 s each on 16 vCPUs (AMD EPYC, Intel Xeon)."]}